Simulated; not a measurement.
{"formula": "Sr2PtGa2", "space_group": "C2/m", "property": "plasma frequency and Fermi velocity", "method": {"name": "r²SCAN", "program": "The DFT code and BoltzTraP2 26.3.1", "known_error": "In our tests on 28 metals, its plasma frequencies missed the measured ones by 13% in the median and were mostly too high, most of all in the magnets Fe and FeSn, at 1.7 and 2.6 times the measured."}, "notes": ["BoltzTraP2 interpolated the bands from 1748 irreducible k-points. The sums over the Fermi surface are at 300 K, without spin–orbit coupling. The plasma frequency is Drude's, unscreened. All electrons are taken to have one mean free path λ, which isn't calculated. Correlations that make electrons heavier are left out."], "structure": {"cell": {"a": 11.91, "b": 4.215, "c": 11.726, "beta": 114.39}, "sites": [["Sr", "4i", 0.1024, 0, 0.3874], ["Sr", "4i", 0.2865, 0, 0.8571], ["Pt", "4i", 0.436, 0, 0.1901], ["Ga", "4i", 0.0345, 0, 0.9118], ["Ga", "4i", 0.3936, 0, 0.3871]], "relaxed_in": "r²SCAN", "starting_structure": "a calculated one from the Alexandria database"}, "values": {"plasma_frequency_eV": 3.21, "rms_fermi_velocity_1e5_m_per_s": 4.2, "resistivity_times_mean_free_path_1e-16_ohm_m2": 22.5, "lowest_plasma_frequency_eV": 1.95, "highest_plasma_frequency_eV": 4.41, "resistivity_times_mean_free_path_along_best_axis_1e-16_ohm_m2": 12.6, "resistivity_times_mean_free_path_along_worst_axis_1e-16_ohm_m2": 54.1}, "ground_state": {"method": "r²SCAN", "program": "dft", "energy_above_hull_meV_per_atom": 55, "magnetic_order": "none"}, "notes_on_the_results": {"notes": ["The plasma frequency is 4.41 eV along b, 2.76 along c and 1.95 normal to the bc plane, with a root mean square of 3.21. On their own k-mesh, these sums have 0.60 states per eV and atom at the Fermi level.", "The resistivity times λ is 12.6 × 10⁻¹⁶ Ω m² along b, 28.4 along c and 54.1 normal to the bc plane, with a harmonic mean of 22.5."]}, "run_times": {"this_property": ["r²SCAN single point with band energies, 7 runs (10 atoms, 180 k-points): from 12 s (bands at 82 k-points) to 78 s (bands at 1,748 k-points) on 16 vCPUs (AMD EPYC), summing to 3.7 min.", "BoltzTraP2, band interpolation and Boltzmann transport, 4 runs (10 atoms): from 3 s (7 bands, 82 irreducible k-points) to 13 s (8 bands, 1,748 irreducible k-points) on 4 vCPUs (Intel Xeon), summing to 23 s.", "Together these used 61 vCPU-minutes."]}}